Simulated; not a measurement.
{"formula": "Zr11Os4", "space_group": "Fm-3m", "property": "magnetic ground state among collinear orders", "method": {"name": "r²SCAN", "program": "dft", "known_error": "On metals with no moment on V to Ni or in an f shell in our tests, it told rightly whether a magnet has a net moment or is an antiferromagnet in 4 of 7, gave moments to 7 of 18 that have no magnetic order, and made weak magnets' moments several times too large. Its competing phases and elements may have used any of our builds. Put on one zero, their energies agreed within 0.13 meV per atom in nine of ten, but about one magnetic run in fifty ended in another state."}, "notes": ["The moments are spins alone, and a site's is that within a sphere whose radius is about 0.4 of its atom's shortest bond.", "A label such as Zr1 counts that element's sites, in the structure's order.", "The values with spin–orbit coupling rest on a further run, with no atom moved and the spins started along c. All the others leave it out."], "caution": "Some of these results are doubtful; see the notes after them.", "values": {"magnetic_order": "ferrimagnetic", "kind_of_order_is_decided_in_this_method": false, "net_moment_μB_per_formula_unit": 0.1, "magnetisation_T": 0.004, "site_moments_μB": {"Zr1": 0.1, "Zr3": -0.06, "Os2": 0.03}, "spin_polarisation_at_fermi_level_percent": -6, "with_spin_orbit": {"net_spin_moment_μB_per_formula_unit": 0.12}, "without_it_on_the_same_k_points": {"net_spin_moment_μB_per_formula_unit": 0.11}, "list_of_orders": [{"order": "weak moments", "energy_meV_per_magnetic_atom": 0}, {"order": "spins opposed in all of the Zr1–Zr1 pairs at 6.87 Å", "energy_meV_per_magnetic_atom": 0.7}, {"order": "no moments", "energy_meV_per_magnetic_atom": 1.3}]}, "structure": {"cell": {"a": 13.474}, "sites": [["Zr", "24e", 0.2, 0, 0], ["Zr", "32f", 0.163, 0.163, 0.163], ["Zr", "32f", 0.3833, 0.3833, 0.3833], ["Os", "4a", 0, 0, 0], ["Os", "4b", 0.5, 0.5, 0.5], ["Os", "24d", 0, 0.25, 0.25]], "relaxed_in": "r²SCAN", "starting_structure": "a calculated one from the Materials Project"}, "ground_state": {"method": "r²SCAN", "program": "dft", "energy_above_hull_meV_per_atom": 6}, "notes_on_the_results": {"notes": ["By their coarse meshes of k-points, the list's energies can be several meV off.", "The polarisation is averaged over about 0.1 eV, and is negative since it favours the minority spin.", "The magnetic order is undecided, since the lowest states are too close to rank with confidence. The values are for one of them. Spins are parallel out to 3.15 Å, and opposed in all of the Zr1–Zr3 pairs at 3.32 Å and in none of the Zr1–Zr1 pairs at 3.81 Å. DFT often gives a metal weak moments that the real one lacks, so this one's may not be real.", "No state is clearly lower than this one, of those found from ten collinear starts. The list's distances and energies, per magnetic atom, are from rougher runs with fewer k-points, on the structure relaxed from parallel spins. With the full k-points, and relaxed only where that promised a gain, the best other state (spins opposed in all of the pairs at 6.87 Å) lies 0.1 meV per magnetic atom lower. That is so slight that the state that parallel spins led to is shown by convention. The atoms that count as magnetic here are 7/11 of the Zr."]}}